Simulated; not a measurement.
{"formula": "YAlF6", "space_group": "Fm-3m", "property": "point defect", "of": {"defect": "O on F's site"}, "method": {"name": "r²SCAN supercell at one k-point, searched from several starting structures in PBEsol, relaxed in VASP, given its energies by single points in our DFT code, corrected for its size, and set against HSE06's band edges", "program": "VASP 6.6.1 for the supercells' structures, with our DFT code for their energies, our DFT code for the band edges and the permittivity, and pydefect 0.10.1 for the correction", "known_error": "Twenty-four acceptors' levels were 0.26 eV from measured ones on average, and mostly too deep; formation energies were 0.5 eV off for Schottky and Frenkel pairs, nearly all in halides, and a like calculation of neutral oxygen vacancies was 0.8 eV off. All those tests but the oxygen vacancies' had VASP's energies for the supercells, and not our DFT code's. The cells weren't relaxed again in our DFT code, which would usually change the energies only slightly. A capture's relaxation and emission peak are more sensitive to that."}, "notes": ["Charges from +1 to −1 were calculated, in a supercell of 48 atoms whose images lie 9.7 Å apart. There, at one mean-value k-point, away from Γ, VASP relaxed ten defect structures with PBEsol, and then, with r²SCAN, the best at each charge that the defect held. A relaxation stops, often at its first step in the second functional, once it is predicted to gain under 4 meV more in the first or 8 meV in the second, and that gain is counted. One that runs out of steps may have up to 50 meV left. The size correction (after Kumagai and Oba) uses a static permittivity of 5.1.", "Each charge's spin was chosen at a k-point that splits degenerate levels, and in PBEsol unless another came close there, so a higher one may be the true one. Only the nearest neighbours are listed, so longer bonds may be left out. HSE06 often makes so wide a gap too narrow, by a few tenths of an eV or, in the widest, by over 2 eV, so levels may lie further from one edge or both than is given, and one just inside the true gap may be missed. The edges' error also passes into the formation energies of charged states, and of those with a shallow or localised carrier.", "The remaining notes are on the crystal's structure and ground state.", "The gap of a halide in r²SCAN is typically 25 to 35% too narrow, by our tests."], "caution": "Some of these results are doubtful; see the notes after them.", "structure": {"cell": {"a": 7.949}, "sites": [["Y", "4a", 0, 0, 0], ["Al", "4b", 0.5, 0.5, 0.5], ["F", "24e", 0.273, 0, 0]], "relaxed_in": "r²SCAN", "starting_structure": "a calculated one from the Alexandria database"}, "values": {"host_band_gap_eV": 9.56, "stable_charges": [1, 0, -1], "transition_levels": [{"charges": "+1/0", "above_valence_band_eV": 1.89, "below_conduction_band_eV": 7.68}, {"charges": "0/-1", "above_valence_band_eV": 4.73, "below_conduction_band_eV": 4.83}], "formation_energy_with_fermi_level_at_valence_band_top_eV": {"+1": 0.23, "0": 2.12, "-1": 6.85}, "formation_energy_with_fermi_level_in_mid_gap_eV": 2.07, "growth_for_these_energies": {"favours_the_defect": "most", "chemical_potentials_from_elements_at_0_K_eV": {"O": -1.1, "F": -2.95}, "in_equilibrium_with": ["the phases into which the crystal would decompose, in its place", "O₂ gas at 1000 K and 1 bar", "solid AlF₃ from the Materials Project", "solid Al₂O₃ from the Materials Project"]}, "unpaired_electrons": {"+1": 2, "0": 1, "-1": 0}, "capture_of_a_carrier": {"charge_before": 0, "captures": "electron", "zero_phonon_line_eV": 4.83, "relaxation_energy_eV": null, "mean_phonon_energy_meV": null, "huang_rhys_factor": null, "classical_barrier_to_nonradiative_capture_eV": null, "emission_peak_if_radiative_eV": null, "emission_width_at_300_K_eV": null}}, "ground_state": {"method": "r²SCAN", "program": "our DFT code", "energy_above_hull_meV_per_atom": 43, "magnetic_order": "none"}, "notes_on_the_results": {"notes": ["Aligned by the mean electrostatic potential, HSE06's valence-band top lies 1.11 eV below r²SCAN's, and its conduction-band bottom 0.27 eV above r²SCAN's, whose gap is 8.18 eV with the supercell's settings. Unless it is said below, a deep level stays put while those edges move, so its depth changes by that edge's shift.", "The formation energies and levels are from single points in our DFT code with r²SCAN, at the same k-point, on the structures that VASP relaxed: the perfect cell's and the defect's at charges of +1, 0 and −1. The elements' energies are our DFT code's too, as the chemical potentials are. The structures, the spins, the orbitals that decide which states count and the relaxation that follows a capture are VASP's. So are r²SCAN's own gap and band edges above, and the energy by which the perfect crystal traps a carrier, which therefore compares only roughly with the energies here.", "At a charge of −1, it has 1 Al at 1.73 Å and 1 Y at 2.00 Å, where F had 1 Al at 1.80 Å and 1 Y at 2.17 Å. At a charge of 0, with one unpaired electron and 91% of the atoms' spin on one O, it has 1 Al at 1.83 Å and 1 Y at 2.22 Å, where F had 1 Al at 1.80 Å and 1 Y at 2.17 Å. At a charge of +1, with two unpaired electrons and 82% of the atoms' spin on one O, it has 1 Al at 1.92 Å and 1 Y at 2.48 Å, where F had 1 Al at 1.80 Å and 1 Y at 2.17 Å.", "These energies put the crystal 43 meV per atom above its competing phases of other formulas, so it is taken as level with them, which narrows the chemical potentials' range or fixes them.", "At a charge of 0 the defect can capture an electron from the conduction-band bottom, which frees 4.83 eV. The energy that the atoms then give to phonons is too sensitive to the small forces that were left on the initial structure, so it isn't given, and nor is what follows from it. Any error in HSE06's gap passes into these energies. The electron is taken from its band's edge, though by this method it first traps itself in this crystal, by 0.46 eV, which would lower the zero-phonon line by as much.", "F₂ and O₂ are taken as no richer than at 1000 K and 1 bar, and all else is at 0 K. With the Fermi level less than 2.71 eV below the conduction-band bottom its energy is below zero, so it would form until it had pushed the Fermi level back."]}, "run_times": {"this_property": ["Our DFT code, r²SCAN single point (8 atoms, 4×4×4 k-mesh): 6 s on 4 vCPUs (Intel Xeon).", "Our DFT code, HSE06 single point (8 atoms, 4×4×4 k-mesh): 13 s on 16 vCPUs (Intel Xeon).", "Our DFT code, r²SCAN single point with band energies (8 atoms, 5×5×5 k-mesh, bands at 4 k-points): 6 s on 4 vCPUs (Intel Xeon).", "Our DFT code, r²SCAN DFPT Γ-point phonons, permittivity and Born charges with their ground state (8 atoms, 4×4×4 k-mesh, further k-points of its own for the field's response): 30 s on 4 vCPUs (Intel Xeon).", "pydefect, finite-size charge corrections, 11 runs: 1 to 3 s each on 4 vCPUs (AMD EPYC), summing to 22 s.", "Our DFT code, r²SCAN single point, 4 runs (48 atoms, 1 k-point): from 9 s to 61 s (spin-polarised) on 4 vCPUs (Intel Xeon), summing to 2.6 min.", "Its runs, timed or not, include those on the perfect crystal, and any on an element, but not those behind its hull of competing phases."]}}